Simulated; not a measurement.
{"formula": "CaTiSiO5", "space_group": "C2/c", "property": "surface energy and band edges", "of": {"face": "(1 0 0)", "termination": "O, with O at 0.50 Å and CaTiSiO at 1.11 Å beneath it as cut"}, "method": {"name": "r²SCAN on a slab, with HSE06 for the band edges that are marked so", "program": "dft", "known_error": "In our tests on ten faces, ionisation energies were on average 0.4 eV off in HSE06 and 0.8 in r²SCAN, and up to 1.1 and 1.7 too low (MgO), and seven faces' affinities 0.3 and 0.4 eV off on average, and up to 0.9 and 1.2; the surface energy is untested."}, "notes": ["The band edges are the crystal's own, and leave out the face's states in the gap.", "The cut breaks 6.5 Ca–O (2.43 Å) and 6.5 Ti–O (1.99 Å) bonds per nm², for the two new faces together.", "The slab is bare and stoichiometric. A learned potential (PET-OMat) chose its cut and starting positions, from which r²SCAN relaxed it, with its middle held. A reconstruction may have been missed.", "The remaining notes are on the crystal's structure and ground state.", "A measured crystal that otherwise matches it is reported with a distortion to a lower symmetry, which the calculated one lacks.", "In a wide-gap oxide of Ti, V, Nb, Ta, Mo or W, the gap in r²SCAN is typically 0 to 15% below the measured edge of absorption, by our tests."], "structure": {"cell": {"a": 6.574, "b": 8.697, "c": 7.038, "beta": 113.81}, "sites": [["Ca", "4e", 0, 0.3296, 0.25], ["Ti", "4a", 0, 0, 0], ["Si", "4e", 0, 0.681, 0.25], ["O", "4e", 0, 0.0702, 0.25], ["O", "8f", 0.1013, 0.2125, 0.6169], ["O", "8f", 0.1853, 0.4352, 0.9102]], "relaxed_in": "r²SCAN", "starting_structure": "a calculated one from the Materials Project", "slab": {"atoms": 96, "thickness_A": 18.0, "surface_cell": {"a": 7.04, "b": 8.7, "gamma": 90.0}}}, "values": {"surface_energy_J_per_m2": 0.8, "ionisation_energy_eV": 7.37, "electron_affinity_eV": 3.9, "ionisation_energy_hse06_eV": 8.15, "electron_affinity_hse06_eV": 3.47, "gap_at_face_eV": 2.98, "filled_surface_states_above_valence_top_eV": 0.49, "tensile_surface_stress_averaged_over_directions_N_per_m": 2.5, "outer_atoms_move_out_from_slab_middle_A": {"O": -0.16}}, "ground_state": {"method": "r²SCAN", "program": "dft", "energy_above_hull_meV_per_atom": 0, "magnetic_order": "none"}, "run_times": {"this_property": ["The learned potential PET-OMat, first guess at the structure, which DFT may not use (16 atoms): 9 s on 4 vCPUs (Intel Xeon).", "The learned potential PET-OMat, screening and relaxations of candidate slabs, 3 runs (at most 128 atoms): from 3.2 min (1 face) to 9.9 min (14 faces) on 16 vCPUs, summing to 18 min.", "r²SCAN relaxation in a fixed cell, 6 runs (cell with vacuum): from 25 s (48 atoms, 9 k-points, 8 steps) to 84 s (80 atoms, 9 k-points, 7 steps) on 16 vCPUs (AMD EPYC), summing to 4.4 min.", "r²SCAN single point, 9 runs (cell with vacuum): from 12 s (48 atoms, 6 k-points) to 46 s (80 atoms, 12 k-points) on 16 vCPUs (AMD EPYC), summing to 4.1 min.", "r²SCAN single point, 3 runs (16 atoms): from 13 s (60 k-points) to 23 s (72 k-points) on 4 vCPUs (AMD EPYC), summing to 52 s.", "r²SCAN single point with band energies, 3 runs (cell with vacuum): from 53 s (96 atoms, 9 k-points, bands at 16 k-points) to 1.8 min (80 atoms, 12 k-points, bands at 29 k-points) on 16 vCPUs (AMD EPYC), summing to 3.9 min.", "r²SCAN single point with band energies, 2 runs (16 atoms, bands at 1 k-point): 10 s (30 k-points) and 11 s (45 k-points) on 4 vCPUs (AMD EPYC).", "HSE06 single point with band energies (16 atoms, 30 k-points, bands at 5 k-points): 19 s on 16 vCPUs (AMD EPYC).", "HSE06 single point, 2 runs (cell with vacuum): 7.2 min (48 atoms, 6 k-points) and 20 min (64 atoms, 4 k-points) on 16 vCPUs (AMD EPYC).", "Together these used 15 vCPU-hours.", "These runs were for 3 cuts of its faces together."]}}